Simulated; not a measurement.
{"formula": "Cu3PSe4", "space_group": "I-42m", "property": "point defect", "of": {"defect": "interstitial Li"}, "method": {"name": "r²SCAN supercell at one k-point, searched from several starting structures in PBEsol, corrected for its size, and set against HSE06's band edges", "program": "VASP 6.6.1, with our DFT code for the band edges and the permittivity, and pydefect 0.10.1 for the correction"}, "notes": ["Only its likeliest places were calculated, so a lower one may have been missed. Only the nearest neighbours are listed, so longer bonds may be left out.", "The remaining notes are on the crystal's structure and ground state.", "r²SCAN puts Cu's and Ag's filled d levels too high, so such a compound's gap is typically 0.6 to 1.1 eV too narrow, and can close."], "caution": "Some of these results are doubtful; see the notes after them.", "values": {"host_band_gap_eV": 0.95, "stable_charges": [1, 0], "further_charges_may_be_stable": true, "transition_levels": [{"charges": "+1/0", "above_valence_band_eV": null, "below_conduction_band_eV": null}], "formation_energy_with_fermi_level_at_valence_band_top_eV": {"+1": 0.78, "0": null}, "formation_energy_with_fermi_level_in_mid_gap_eV": 1.25, "growth_for_these_energies": {"favours_the_defect": "most", "chemical_potentials_from_elements_at_0_K_eV": {"Li": -2.15}, "in_equilibrium_with": ["solid CuSe from our own calculations", "solid CuP₂ from the Materials Project", "solid Li₄P₂Se₆ (structure by analogy)"]}}, "structure": {"cell": {"a": 5.497, "c": 10.826}, "sites": [["Cu", "2a", 0, 0, 0], ["Cu", "4d", 0, 0.5, 0.25], ["P", "2b", 0, 0, 0.5], ["Se", "8i", 0.239, 0.239, 0.3767]], "relaxed_in": "r²SCAN", "starting_structure": "a calculated one from the Open Quantum Materials Database"}, "ground_state": {"method": "r²SCAN", "program": "our DFT code", "energy_above_hull_meV_per_atom": 0, "magnetic_order": "none"}, "notes_on_the_results": {"notes": ["Charges from +1 to −1 were calculated, in a supercell of 48 atoms whose images lie 10.2 Å apart. There, at one mean-value k-point, away from Γ, VASP relaxed six defect structures with PBEsol, and then, with r²SCAN, the best at each charge that the defect held. A relaxation stops, often at its first step in the second functional, once it is predicted to gain under 4 meV more in the first or 8 meV in the second, and that gain is counted. One that runs out of steps may have up to 50 meV left. The size correction (after Kumagai and Oba) uses a static permittivity of 14.1 to 14.2 by axis, from our DFT code's perturbation theory with r²SCAN. That functional gives this crystal a direct gap of only 0.28 eV, so the permittivity is a rough one, from a coarse k-mesh that avoids the points of high symmetry.", "Aligned by the mean electrostatic potential, HSE06's valence-band top lies 0.54 eV below r²SCAN's, and its conduction-band bottom 0.13 eV above r²SCAN's, whose gap is 0.27 eV with the supercell's settings. Unless it is said below, a deep level stays put while those edges move, so its depth changes by that edge's shift.", "The level (+1/0) isn't settled: at a charge of 0, not every starting structure settled in the search for a distortion that traps its electron. It isn't known whether the defect can turn negative.", "At a charge of +1, it has 3 Cu at 2.47 to 2.50 Å, 1 P at 2.60 Å and 6 Se at 2.71 to 2.76 Å.", "From its element at 0 K, whatever else that would form, it costs 2.15 eV less.", "These further numbers aren't settled. With a calculated band mass of 0.38 free-electron masses, a hydrogen-like model would bind the electron at a charge of 0 by roughly 0.025 eV.", "These numbers aren't settled, and are only for information. With the Fermi level at the valence-band top, the formation energy came out at 1.71 eV or less at a charge of 0. A bound isn't a run's energy, but that of the next charge with a weakly bound carrier added.", "Another form of this crystal is 4 meV per atom lower, so this one may be unstable to a distortion that this supercell can't hold."], "on_the_method": {"known_error": "This sort of defect wasn't checked systematically, but donors' levels deeper than 0.1 eV were 0.4 eV from measured ones on average, and anion vacancies' 0.6 eV; formation energies were 0.5 eV off for Schottky and Frenkel pairs, nearly all in halides, and a like calculation of neutral oxygen vacancies was 0.8 eV off."}}, "run_times": {"this_property": ["Our DFT code, r²SCAN single point (8 atoms, 75 k-points): 7 s on 4 vCPUs (AMD EPYC).", "Our DFT code, HSE06 single point with band energies (8 atoms, 5×5×5 k-mesh, bands at 3 k-points): 78 s on 16 vCPUs (AMD EPYC).", "Our DFT code, HSE06 single point (8 atoms, 5×5×5 k-mesh): 36 s on 16 vCPUs (AMD EPYC).", "Our DFT code, r²SCAN single point with band energies (8 atoms, 147 k-points, bands at 4 k-points): 11 s on 4 vCPUs (AMD EPYC).", "Our DFT code, r²SCAN DFPT permittivity and Born charges with their ground state (8 atoms, 75 k-points): 13 min on 4 vCPUs (AMD EPYC).", "Our DFT code, r²SCAN DFPT Γ-point phonons with their ground state (8 atoms, 75 k-points): 15 min on 16 vCPUs (AMD EPYC).", "pydefect, finite-size charge corrections, 6 runs: 2 s each on 4 vCPUs (Intel Xeon), summing to 12 s.", "Its runs, timed or not, include those on the perfect crystal, and any on an element, but not those behind its hull of competing phases."]}}